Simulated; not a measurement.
{"formula": "Ca2InAlS5", "space_group": "Cmc2_1", "property": "orbital make-up of the electronic states", "method": {"name": "r²SCAN, with Löwdin's projections of the states", "program": "our DFT code", "known_error": "In our tests on 61 crystals, our DFT code and VASP agreed within 0.05 eV on a centre and 1 point on a share nine times in ten, but another choice of orbitals often changes a share by 10 to 60% of itself, and typically moves a centre by 0.1 eV, or by 0.3 for an early metal's d and 0.7 for a metal's p."}, "notes": ["Our DFT code projects the states on free atoms' orbitals, made orthogonal by Löwdin's method, and our own script averages over energy, so counts and shares are approximate.", "A shell's centre is the mean energy of the middle 80% of its filled states, over all its element's atoms, and its marks are the means around their 10% and 90% points. Its count includes its share of the bonds, so a formally empty shell has one too.", "Energies are from the valence-band top, and states are counted down to −17 eV. A shell may have gaps between its marks, so its centre is a mean and needn't be a level. Weight in a distant band can pull a mark far out, and the centre too.", "The shares of the highest filled and the lowest empty state are means over any states that are degenerate with them. Those within 0.3 eV can differ, since a flatter band nearby can outweigh that state.", "The rest of the states lies in shells that aren't named, such as most elements' outer s, or in no orbital, as between the atoms. Most metals' empty p shells aren't projected on, so their neighbours' counts and shares take in part of that weight.", "The empty d shell of Ca is projected on for the shares, and not for the counts.", "The d shell of Ca is wide enough to take in part of the neighbours' states, so its weight in the filled states can be too high.", "These states are calculated without spin–orbit coupling, which would split In 5p.", "The remaining notes are on the crystal's structure and ground state.", "The gap in r²SCAN is typically 20 to 30% too narrow, by our tests."], "structure": {"cell": {"a": 3.785, "b": 17.015, "c": 12.076}, "sites": [["Ca", "4a", 0, 0.106, 0], ["Ca", "4a", 0, 0.1275, 0.3491], ["In", "4a", 0, 0.2147, 0.634], ["Al", "4a", 0, 0.4409, 0.2347], ["S", "4a", 0, 0.045, 0.6301], ["S", "4a", 0, 0.2824, 0.987], ["S", "4a", 0, 0.3127, 0.284], ["S", "4a", 0, 0.3609, 0.6675], ["S", "4a", 0, 0.4981, 0.8955]], "relaxed_in": "r²SCAN", "starting_structure": "a calculated one from the Alexandria database"}, "values": {"filled_shells": {"In 5s": {"electrons_per_atom": 0.9, "centre_eV": -5.79, "lower_mark_eV": -12.4, "upper_mark_eV": -3.4}, "In 5p": {"electrons_per_atom": 1.6, "centre_eV": null, "lower_mark_eV": null, "upper_mark_eV": -1.4}, "Al 3p": {"electrons_per_atom": 1.7, "centre_eV": null, "lower_mark_eV": null, "upper_mark_eV": -1.9}, "S 3p": {"electrons_per_atom": 5.0, "centre_eV": -1.89, "lower_mark_eV": -4.2, "upper_mark_eV": -0.5}}, "shares_within_0.3_eV_of_the_valence_band_top_percent": {"S 3p": 93, "Ca 3d": 3, "In 5p": 1, "the rest": 3}, "shares_within_0.3_eV_of_the_conduction_band_bottom_percent": {"In 5s": 42, "S 3p": 27, "Ca 3d": 13, "Al 3p": 3, "In 5p": 2, "the rest": 13}, "shares_of_the_highest_filled_state_percent": {"S 3p": 94, "Ca 3d": 2, "Al 3p": 1, "the rest": 3}, "shares_of_the_lowest_empty_state_percent": {"In 5s": 42, "S 3p": 25, "Ca 3d": 16, "In 5p": 3, "Al 3p": 2, "the rest": 11}}, "ground_state": {"method": "r²SCAN", "program": "our DFT code", "energy_above_hull_meV_per_atom": 37, "magnetic_order": "none"}, "notes_on_the_results": {"notes": ["Part of In 5p lies far down, among the s bands, which pull its lower mark down to −12.3 eV, and can pull its centre too, which comes out at −5.83 eV, so neither is given as a value.", "Part of Al 3p lies far down, among the s bands, which pull its lower mark down to −12.4 eV, and can pull its centre too, which comes out at −6.51 eV, so neither is given as a value."]}, "run_times": {"this_property": ["Our DFT code, r²SCAN single point with density of states, 2 runs (18 atoms, 147 k-points, 1,125-point k-mesh for the density of states): 78 to 92 s each on 16 vCPUs (AMD EPYC).", "Of these, the runs added for the analysis of the shells (methods run: r²SCAN) used 25 vCPU-minutes.", "Of these, the runs added for the analysis of the band edges (methods run: r²SCAN) used 21 vCPU-minutes.", "A calculation may also rest on runs that weren't added for it."]}}